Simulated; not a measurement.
{"formula": "Sc3CuC4", "space_group": "Immm", "property": "plasma frequency and Fermi velocity", "method": {"name": "r²SCAN", "program": "The DFT code and BoltzTraP2 26.3.1", "known_error": "In our tests on 28 metals, its plasma frequencies missed the measured ones by 13% in the median and were mostly too high, most of all in the magnets Fe and FeSn, at 1.7 and 2.6 times the measured."}, "notes": ["BoltzTraP2 interpolated the bands from 408 irreducible k-points. The sums over the Fermi surface are at 300 K, without spin–orbit coupling. The plasma frequency is Drude's, unscreened. All electrons are taken to have one mean free path λ, which isn't calculated. Correlations that make electrons heavier are left out."], "values": {"plasma_frequency_eV": 3.16, "rms_fermi_velocity_1e5_m_per_s": 3.84, "resistivity_times_mean_free_path_1e-16_ohm_m2": 20.2, "lowest_plasma_frequency_eV": 2.33, "highest_plasma_frequency_eV": 3.81, "resistivity_times_mean_free_path_along_best_axis_1e-16_ohm_m2": 14.0, "resistivity_times_mean_free_path_along_worst_axis_1e-16_ohm_m2": 31.2}, "structure": {"cell": {"a": 3.388, "b": 4.466, "c": 12.116}, "sites": [["Sc", "2a", 0, 0, 0], ["Sc", "4j", 0.5, 0, 0.3141], ["Cu", "2c", 0.5, 0.5, 0], ["C", "8l", 0, 0.342, 0.3702]], "relaxed_in": "r²SCAN", "starting_structure": "a calculated one from the Alexandria database"}, "ground_state": {"method": "r²SCAN", "program": "dft", "energy_above_hull_meV_per_atom": 49, "magnetic_order": "none"}, "notes_on_the_results": {"notes": ["The plasma frequency is 3.81 eV along b, 3.18 along a and 2.33 along c, with a root mean square of 3.16. On their own k-mesh, these sums have 0.30 states per eV and atom at the Fermi level.", "The resistivity times λ is 14.0 × 10⁻¹⁶ Ω m² along b, 22.2 along a and 31.2 along c, with a harmonic mean of 20.2."]}, "run_times": {"this_property": ["r²SCAN single point with band energies (8 atoms, 480 k-points, bands at 145 k-points): 17 s on 4 vCPUs (AMD EPYC).", "r²SCAN single point with band energies, 2 runs (8 atoms, 480 k-points): 8 s (bands at 408 k-points) and 8 s (bands at 320 k-points) on 16 vCPUs (AMD EPYC).", "BoltzTraP2, band interpolation and Boltzmann transport, 2 runs (8 atoms, 4 bands): 4 s (145 irreducible k-points) and 4 s (408 irreducible k-points) on 4 vCPUs (AMD EPYC).", "Together these used 5.9 vCPU-minutes."]}}